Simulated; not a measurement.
{"formula": "AgAlGe2O6", "space_group": "C2/c", "property": "effective masses", "method": {"name": "r²SCAN without spin–orbit coupling or phonons, as the bare bands' conductivity masses, averaged over each edge's carriers at 300 K", "program": "The DFT code and BoltzTraP2 26.3.1", "known_error": "We have no test on bands as narrow as its holes', whose masses depend strongly on the functional, and whose real carriers often hop as small polarons, while in our tests the electrons' masses of 12 semiconductors were 8% off HSE06's."}, "notes": ["A carrier's mass is the harmonic mean over directions.", "The distance to the next band is the least at one k-point, among the states within 0.1 eV of the edge.", "Coordinates of k are in the reciprocal axes of the conventional cell.", "The remaining notes are on the crystal's structure and ground state.", "r²SCAN puts Cu's and Ag's filled d levels too high, so such a compound's gap is typically 0.8 to 1.5 eV too narrow, and can close."], "structure": {"cell": {"a": 9.997, "b": 10.932, "c": 5.432, "beta": 112.04}, "sites": [["Ag", "4e", 0, 0.0978, 0.25], ["Al", "4e", 0, 0.7855, 0.25], ["Ge", "8f", 0.1907, 0.417, 0.1875], ["O", "8f", 0.0928, 0.2894, 0.045], ["O", "8f", 0.1233, 0.1125, 0.6932], ["O", "8f", 0.1537, 0.4577, 0.4688]], "relaxed_in": "r²SCAN", "starting_structure": "a calculated one from the Alexandria database"}, "values": {"electron_mass_mₑ": 0.42, "electron_masses_by_direction_mₑ": {"at 10° from the normal to the ab plane": 0.37, "along b": 0.44, "at 10° from a": 0.45}, "electron_density_of_states_mass_mₑ": 0.41, "effective_density_of_conduction_states_at_300_K_per_cm3": 6.7e+18, "conduction_bottom_at": "Γ", "distance_to_the_next_conduction_band_eV": 2.31, "hole_mass_mₑ": 4.6, "hole_masses_by_direction_mₑ": {"at 18° from the normal to the ab plane": 3.3, "at 18° from a": 5.1, "along b": 6.4}, "hole_density_of_states_mass_mₑ": 4.2, "effective_density_of_valence_states_at_300_K_per_cm3": 2.2e+20, "valence_top_at": "zone-boundary point k = (0, 1, 0)", "distance_to_the_next_valence_band_eV": 0.16}, "ground_state": {"method": "r²SCAN", "program": "dft", "energy_above_hull_meV_per_atom": 75, "magnetic_order": "none"}, "run_times": {"this_property": ["r²SCAN single point with band energies, 6 runs (20 atoms, 36 k-points): from 9 s (bands at 48 k-points) to 25 s (bands at 320 k-points) on 16 vCPUs (AMD EPYC), summing to 97 s.", "BoltzTraP2, band interpolation and Boltzmann transport (20 atoms, 3 bands, 419 irreducible k-points): 16 s on 4 vCPUs (AMD EPYC).", "Together these used 27 vCPU-minutes."]}}